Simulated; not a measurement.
{"formula": "Ba3CaSi2", "space_group": "Ibam", "property": "point defect", "of": {"defect": "interstitial Si"}, "method": {"name": "HSE06 supercell at one k-point, with the atoms held where r²SCAN left them after a search in PBEsol, and corrected for its size", "program": "VASP 6.6.1, with our DFT code for the band gap and the permittivities, and pydefect 0.10.1 for the correction"}, "notes": ["Charges from +4 to −2 were calculated, in a supercell of 48 atoms whose images lie 10.6 Å apart. There, at one mean-value k-point, away from Γ, VASP relaxed 25 defect structures with PBEsol, and then, with r²SCAN, the best at each charge that the defect held. A relaxation stops, often at its first step in the second functional, once it is predicted to gain under 4 meV more in the first or 8 meV in the second, and that gain is counted. One that runs out of steps may have up to 50 meV left. The size correction (after Kumagai and Oba) uses a static permittivity of 21 to 63 by axis, from our DFT code's perturbation theory with r²SCAN. That functional gives this crystal a direct gap of only 0.15 eV, so the permittivity is a rough one, from a coarse k-mesh that avoids the points of high symmetry.", "Each charge's spin was chosen at a k-point that splits degenerate levels, and in PBEsol unless another came close there, so a higher one may be the true one. Only its likeliest places were calculated, so a lower one may have been missed. Only the nearest neighbours are listed, so longer bonds may be left out."], "caution": "Some of these results are doubtful; see the notes after them.", "values": {"host_band_gap_eV": 0.34}, "structure": {"cell": {"a": 7.693, "b": 16.066, "c": 7.276}, "sites": [["Ba", "4a", 0, 0, 0.25], ["Ba", "8j", 0.204, 0.313, 0], ["Ca", "4b", 0.5, 0, 0.25], ["Si", "8j", 0.2225, 0.6131, 0]], "relaxed_in": "r²SCAN", "starting_structure": "a calculated one from the Alexandria database"}, "ground_state": {"method": "r²SCAN", "program": "our DFT code", "energy_above_hull_meV_per_atom": 44, "magnetic_order": "none"}, "notes_on_the_results": {"notes": ["VASP then ran HSE06 on five of the defect's structures and on the perfect cell, with the atoms held. Those are the states that were stable in r²SCAN or might become so, and the hybrid hasn't tested any other charge. The valence-band top is the perfect cell's highest level, moved by r²SCAN's step from its k-point to the true top, and the gap of 0.3 eV is HSE06's by our DFT code.", "At a charge of 0 it was run only without spin, between two states that have spin. So a lower state there may have been missed, and the level that skips it isn't settled.", "As the Fermi level rises through the gap, the defect's charge seems to go from +1 to −1. (+1/−1) isn't settled, and came out 0.26 eV above the valence-band top and 0.08 eV below the conduction-band bottom. It takes more than one electron at once, but there the charge 0 lies 0.01 eV higher, so near that a negative U isn't shown.", "Counting from the valence-band top, the study from r²SCAN's energies, in the same gap, has (+1/−1) at 0.24 eV.", "At a charge of +1, with one unpaired electron and 55% of the atoms' spin on one Si and two Ba, it has 2 Si at 2.40 Å. At a charge of −1, with one unpaired electron and 41% of the atoms' spin on two Si, it has 1 Si at 2.29 Å.", "Not every starting structure settled in the search for a distortion that traps an electron at a charge of +2, so a lower state at a charge of +1 may have been missed.", "The remaining notes are on the crystal's structure and ground state.", "In r²SCAN, a gap as narrow as this crystal's is often half the real one, or less."], "on_the_method": {"known_error": "This sort of defect wasn't checked systematically, but donors' levels deeper than 0.1 eV were 0.3 eV from measured ones on average, and anion vacancies' 0.5 eV."}}, "run_times": {"this_property": ["Our DFT code, r²SCAN single point, 2 runs (12 atoms): 5 s (24 k-points) and 9 s (96 k-points) on 4 vCPUs (AMD EPYC).", "Our DFT code, HSE06 single point with band energies, 3 runs (12 atoms, 32 k-points): from 2.4 min to 3.3 min (both of those: bands at 4 k-points) on 16 vCPUs, summing to 8.3 min.", "Our DFT code, r²SCAN single point with band energies (12 atoms, 48 k-points, bands at 4 k-points): 17 s on 4 vCPUs (Intel Xeon).", "Our DFT code, r²SCAN DFPT permittivity and Born charges with their ground state (12 atoms, 16 k-points): 2.3 min on 16 vCPUs (AMD EPYC).", "Our DFT code, r²SCAN DFPT Γ-point phonons with their ground state (12 atoms, 16 k-points): 9.3 min on 16 vCPUs (Intel Xeon).", "pydefect, finite-size charge corrections, 27 runs: 2 to 3 s each on 4 vCPUs (AMD EPYC), summing to 59 s.", "Its runs, timed or not, include those on the perfect crystal, and the semilocal search for the defect's structures."]}}